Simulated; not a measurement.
{"formula": "AlBO3", "space_group": "R-3c", "property": "dielectric response", "method": {"name": "r²SCAN perturbation theory, at 0 K", "program": "dft", "known_error": "In our tests against measurements, in r²SCAN, electronic permittivities of main-group and closed-shell compounds were typically 4% too high (65 crystals), and static ones under 20 were 4% off (85, mostly measured at room temperature)."}, "notes": ["The indices and the reflectance, at normal incidence, hold well below the gap and above the vibrations, and the polarisability is by Clausius and Mossotti's relation. A single permittivity is a mean over directions, and the single index and the reflectance follow from the mean electronic permittivity. The principal indices are listed lowest first, and the birefringence is their spread.", "Tensors have x along a and y in the plane of a and b, and a Born tensor is that of the atom at its site's listed position, with a row for each direction of the field.", "The listed frequencies are harmonic, at Γ and transverse, with each degenerate set given once. Stability away from Γ wasn't calculated.", "The remaining notes are on the crystal's structure and ground state.", "The gap in r²SCAN is typically 20 to 30% too narrow, by our tests."], "values": {"static_permittivity": 8.16, "electronic_permittivity": 3.04, "ionic_permittivity": 5.13, "refractive_index": 1.74, "principal_refractive_indices": [1.694, 1.767, 1.767], "birefringence": 0.073, "reflectance_below_the_gap": 0.073, "electronic_polarisability_Å3_per_formula_unit": 3.82, "static_permittivity_tensor": [[8.21, 0, 0], [0, 8.21, 0], [0, 0, 8.08]], "electronic_permittivity_tensor": [[3.12, 0, 0], [0, 3.12, 0], [0, 0, 2.87]], "born_charges_e": [{"site": "Al", "mean": 3.17, "tensor": [[3.2, 0.22, 0], [-0.22, 3.2, 0], [0, 0, 3.1]]}, {"site": "B", "mean": 2.27, "tensor": [[2.75, 0, 0], [0, 2.75, 0], [0, 0, 1.32]]}, {"site": "O", "mean": -1.81, "tensor": [[-2.35, 0, 0], [0, -1.62, -0.28], [0, -0.23, -1.48]]}], "infrared_active_frequencies_cm-1": [341, 367, 404, 474, 503, 702, 724, 1259], "permittivity_that_each_adds": [0.43, 1.27, 0.01, 2.25, 0.06, 0.41, 0.12, 0.58], "other_optical_frequencies_cm-1": [322, 447, 450, 503, 542, 693, 765, 936, 961, 1265], "highest_polar_longitudinal_frequency_cm-1": 1452}, "structure": {"cell": {"a": 4.465, "c": 13.753}, "sites": [["Al", "6b", 0, 0, 0], ["B", "6a", 0, 0, 0.25], ["O", "18e", 0.3085, 0, 0.25]], "relaxed_in": "r²SCAN", "starting_structure": "a measured one from the Crystallography Open Database"}, "ground_state": {"method": "r²SCAN", "program": "dft", "energy_above_hull_meV_per_atom": 2, "magnetic_order": "none"}, "notes_on_the_results": {"notes": ["Of the 5.13 that the ions add to the mean permittivity, 2.25 comes from the vibration at 474 cm⁻¹ (kinetic energy 65% Al and 31% O), 1.27 from that at 367 cm⁻¹ (56% Al and 41% O) and 0.58 from that at 1259 cm⁻¹ (73% B and 26% O). The lowest vibration that adds 0.1 or more is at 341 cm⁻¹ (86% O and 14% Al), and adds 0.43. The polar vibrations' mean frequency, weighted by what each adds and taken over inverse squares, is 454 cm⁻¹.", "The lowest optical vibration's kinetic energy is 85% O and 15% B, and the highest one's 76% B and 24% O.", "The structure's symmetry forbids piezoelectricity."]}, "run_times": {"this_property": ["r²SCAN DFPT Γ-point phonons, permittivity and Born charges with their ground state (10 atoms, 100 k-points, further k-points of its own for the field's response): 14 s on 4 vCPUs (AMD EPYC)."]}}